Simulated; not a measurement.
{"formula": "FeAsSe", "space_group": "P2_1", "property": "spin–orbit splittings at the band edges", "method": {"name": "r²SCAN with spin–orbit coupling", "program": "dft", "known_error": "In our tests on 11 semiconductors with no atom heavier than tellurium, r²SCAN's split-off energies were typically 5% under the measured ones (in Carrier and Wei, arXiv:cond-mat/0403409), while its gaps are usually too narrow, and its spin splittings have had only one test against measurement (Sakano et al., arXiv:1205.3005)."}, "notes": ["The bands, and so the gap, were made self-consistent with spin–orbit coupling, with no atom moved.", "Coordinates of k are in the reciprocal axes of the conventional cell."], "values": {"r²SCAN_gap_without_the_coupling_eV": 0.79, "r²SCAN_gap_with_the_coupling_eV": 0.79, "valence_top_at": "near k = (0.49, 0, −0.01)", "conduction_bottom_at": "Γ", "valence_spin_splitting_meV": 1, "valence_spin_splitting_coefficient_α_eV_Å": "under 0.05", "conduction_spin_splitting_meV": 0, "conduction_spin_splitting_coefficient_α_eV_Å": "under 0.05"}, "measured": ["Measured on FeAsSe (arsenopyrite type, P21/c): band gap 0.6 eV (ceramic, thermal gap, from resistivity at 600-900 K, resistivity vs temperature).", "Measured on FeAsSe (P21/c): band gap 0.6 eV (Arrhenius slope of resistivity)."], "structure": {"cell": {"a": 5.914, "b": 5.842, "c": 5.967, "beta": 113.57}, "sites": [["Fe", "2a", 0.2234, 0, 0.4619], ["Fe", "2a", 0.2267, 0.4971, 0.9604], ["As", "2a", 0.1516, 0.1418, 0.0797], ["As", "2a", 0.3518, 0.6364, 0.3767], ["Se", "2a", 0.157, 0.3691, 0.5752], ["Se", "2a", 0.3497, 0.874, 0.8803]], "relaxed_in": "r²SCAN", "starting_structure": "a calculated one from the Open Quantum Materials Database"}, "ground_state": {"method": "r²SCAN", "program": "dft", "energy_above_hull_meV_per_atom": 62, "magnetic_order": "none"}, "notes_on_the_results": {"notes": ["Without the coupling, neither edge is a threefold level that lies clear of the other bands, so no split-off energy is given.", "Spins at the valence edge: the band's two branches lie within 1 meV of each other. Near the zone-boundary point k = (0.5, 0, 0) they have no splitting that is linear in k, or one with a coefficient under 0.05 eV Å. The fit gives about 0.027, which is too small to be resolved here.", "Spins at the conduction edge: the band's two branches lie within 1 meV of each other. Near Γ they have no splitting that is linear in k, or one with a coefficient under 0.05 eV Å. The fit gives about 0.020, which is too small to be resolved here.", "The remaining notes are on the crystal's structure and ground state.", "At its size, the gap in r²SCAN is typically 20 to 40% too narrow, by our tests, and can be under half the real one."]}, "run_times": {"this_property": ["r²SCAN+SOC single point with band energies (12 atoms, 72 k-points, with a search for the band edges over many further k-points): 81 s on 16 vCPUs (AMD EPYC)."]}}